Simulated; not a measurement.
{"formula": "Ti5VRh4", "space_group": "P4/mmm", "property": "relaxed structure and formation energy", "method": {"name": "r²SCAN", "program": "dft", "known_error": "On magnetic metals in our tests, it missed measured formation enthalpies by 0.08 eV per atom and volumes by 2% on average. Its competing phases and elements may have used any of our builds. Put on one zero, their energies agreed within 0.13 meV per atom in nine of ten, but about one magnetic run in fifty ended in another state."}, "notes": ["A learned potential took the relaxation's first steps, and DFT finished it. No distortion of lower symmetry was looked for, except any that an order of spins or orbitals brings, so the crystal may be unstable against one.", "The hull is built from a list of measured and predicted phases of these elements, in the same method. Most of those were relaxed by a learned potential and then loosely by DFT, which in a few left the potential's cell as it was.", "In our tests the cohesive energies of 22 transition metals missed by 0.4 eV per atom on average, and a compound carries its elements' errors in proportion.", "The states at the Fermi level are averaged over about 0.1 eV.", "A label such as Ti1 counts that element's sites, in the structure's order.", "The formation energy is relative to ω-Ti (lower in r²SCAN than its usual form), bcc V and fcc Rh.", "Our list of phases has no other structure of this formula, so none was compared.", "r²SCAN can give a metal moments that are too large, or that the real one lacks, and can choose the wrong order."], "caution": "Some of these results are doubtful; see the notes after them.", "values": {"formation_energy_eV_per_atom": -0.671, "energy_above_hull_meV_per_atom": 40, "cohesive_energy_eV_per_atom": 5.66, "band_gap_eV": 0.0, "states_at_fermi_level_per_eV_per_atom": 0.93, "unenhanced_sommerfeld_coefficient_mJ_per_K2_per_mol_of_atoms": 2.19, "density_g_per_cm3": 7.86, "volume_Å3_per_atom": 14.83, "magnetic_order": "antiferromagnetic", "kind_of_order_is_decided_in_this_method": true, "net_moment_μB_per_formula_unit": 0.0, "dimensions_of_bonding": 3, "is_polar": false, "nearest_neighbours_Å": {"Ti–Rh": 2.65, "Ti–V": 2.68}, "neighbours": {"Ti1": "8 Rh at 2.67 Å and 6 Ti (2 at 3.03 and 4 at 3.12 Å)", "Ti2": "8 Rh (4 at 2.65 and 4 at 2.68 Å) and 6 Ti (1 at 3.03, 1 at 3.07 and 4 at 3.12 Å)", "Ti3": "4 V at 2.68 Å, 4 Rh at 2.73 Å and 6 Ti (1 at 3.06, 1 at 3.07 and 4 at 3.12 Å)", "V": "8 Ti at 2.68 Å, 4 V at 3.12 Å and 2 Rh at 3.13 Å", "Rh1": "8 Ti (4 at 2.67 and 4 at 2.68 Å) and 6 Rh (1 at 2.98, 1 at 3.02 and 4 at 3.12 Å)", "Rh2": "8 Ti (4 at 2.65 and 4 at 2.73 Å), 5 Rh (1 at 2.98 and 4 at 3.12 Å) and 1 V at 3.13 Å"}, "lowest_mixture_of_other_formulas": [{"formula": "Ti6VRh5", "space_group": "Cmmm", "share_of_atoms": 0.6, "formation_energy_eV_per_atom": -0.73, "structure_is_from": "Alexandria"}, {"formula": "Ti4VRh3", "space_group": "I4/mmm", "share_of_atoms": 0.4, "formation_energy_eV_per_atom": -0.683, "structure_is_by_analogy": true}], "energy_above_that_mixture_meV_per_atom": 40}, "structure": {"cell": {"a": 3.118, "c": 15.248}, "sites": [["Ti", "1a", 0, 0, 0], ["Ti", "2g", 0, 0, 0.1986], ["Ti", "2g", 0, 0, 0.3998], ["V", "1d", 0.5, 0.5, 0.5], ["Rh", "2h", 0.5, 0.5, 0.099], ["Rh", "2h", 0.5, 0.5, 0.2947]], "relaxed_in": "r²SCAN", "before_relaxation": {"source": "a calculated one from the Alexandria database", "space_group": "P4/mmm", "cell": {"a": 3.126, "c": 15.321}, "sites": [["Ti", "1a", 0, 0, 0], ["Ti", "2g", 0, 0, 0.1996], ["Ti", "2g", 0, 0, 0.4017], ["V", "1d", 0.5, 0.5, 0.5], ["Rh", "2h", 0.5, 0.5, 0.0995], ["Rh", "2h", 0.5, 0.5, 0.2956]]}}, "notes_on_the_results": {"notes": ["In its magnetic order, a distortion shifts atoms by up to 0.04 Å, which is averaged out in the structure that is given."]}, "run_times": {"relaxation_and_ground_state": ["The learned potential PET-OMat, first guess at the structure, which DFT may not use (10 atoms): 7 s on 4 vCPUs (AMD EPYC).", "r²SCAN single point, 7 runs (10 atoms): from 9 s (324 k-points, light settings) to 46 s (576 k-points, spin-polarised) on 4 vCPUs (AMD EPYC), summing to 3.4 min.", "r²SCAN single point, 12 runs (spin-polarised): from 14 s (20 atoms, 200 k-points, light settings) to 96 s (40 atoms, 144 k-points) on 16 vCPUs (AMD EPYC), summing to 9.6 min.", "r²SCAN relaxation, 3 runs (spin-polarised): from 17 s (10 atoms, 288 k-points, 5 steps) to 1.8 min (40 atoms, 80 k-points, 5 steps) on 16 vCPUs (AMD EPYC), summing to 3.3 min.", "r²SCAN single point with band energies (40 atoms, 144 k-points, bands at 105 k-points, spin-polarised): 3.2 min on 16 vCPUs (AMD EPYC).", "Together these used 4.5 vCPU-hours."]}}